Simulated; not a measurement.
{"formula": "UIBrF", "space_group": "R3m", "property": "effective masses", "method": {"name": "r²SCAN+rVV10 without spin–orbit coupling or phonons, as the bare bands' conductivity masses, averaged over each edge's carriers at 300 K", "program": "The DFT code and BoltzTraP2 26.3.1", "known_error": "We have no test on magnets or on bands as narrow as its holes', whose masses depend strongly on the functional, and whose real carriers often hop as small polarons."}, "notes": ["A carrier's mass is the harmonic mean over directions.", "The distance to the next band is the least at one k-point, among the states within 0.1 eV of the edge.", "The masses are averaged over magnetic domains.", "A density-of-states mass is that of one band with both spins which would hold as many carriers.", "The moments are held in their order, which a real crystal may have lost at 300 K. Another order, even of nearly the same energy, can halve or double a heavy mass.", "Values are capped at 50 mₑ. A heavier mass is only rough, and the interpolation's noise can make it far too light.", "In reality an actinide's 5f bands are much changed by spin–orbit coupling and by correlation, which are left out, so the figures for any edge that is made of them are only a rough guide.", "Coordinates of k are in the reciprocal axes of the conventional cell.", "The remaining notes are on the crystal's structure and ground state.", "A partly filled 5f shell has several states in r²SCAN, and a calculation can end in one that is up to 0.1 eV per atom above the lowest, with another gap and another ranking of the magnetic orders.", "The ground state's moments on uranium are the spins alone, without the orbital moments that spin–orbit coupling brings. The real moments on uranium, and their order, may be quite different, or they may vanish.", "r²SCAN puts the filled 5f levels of uranium too high and the empty ones too low, so the real gap may be much wider than r²SCAN's, as it was by 1.5 to 2 eV in our tests of three dioxides.", "With spin–orbit coupling a gap in r²SCAN+rVV10 is usually too narrow, so it needn't be nearer the real one than the gap without.", "r²SCAN+rVV10 can choose the wrong magnetic order, or give one to a crystal that really has none."], "caution": "Some of these results are doubtful; see the notes after them.", "structure": {"cell": {"a": 4.215, "c": 22.156}, "sites": [["U", "3a", 0, 0, 0], ["I", "3a", 0, 0, 0.4334], ["Br", "3a", 0, 0, 0.2466], ["F", "3a", 0, 0, 0.6656]], "relaxed_in": "r²SCAN+rVV10", "starting_structure": "a calculated one from the Alexandria database"}, "values": {"electron_mass_mₑ": 1.3, "electron_masses_by_direction_mₑ": {"in the ab plane": 0.85, "along c": 33}, "electron_density_of_states_mass_mₑ": 1.1, "effective_density_of_conduction_states_at_300_K_per_cm3": 3.1e+19, "conduction_bottom_at": "zone-boundary point k = (0, 0, 1.5)", "distance_to_the_next_conduction_band_of_its_spin_eV": 0.37, "distance_to_the_conduction_bottom_of_the_other_spin_eV": 0.65, "hole_mass_mₑ": 33, "hole_masses_by_direction_mₑ": {"in the ab plane": 26, "along c": "over 50"}, "hole_density_of_states_mass_mₑ": 19, "effective_density_of_valence_states_at_300_K_per_cm3": 2e+21, "valence_top_at": "zone-boundary point k = (0.5, 0, 0.5)", "distance_to_the_next_valence_band_of_its_spin_eV": 0.08, "distance_to_the_valence_top_of_the_other_spin_eV": 2.2}, "ground_state": {"method": "r²SCAN+rVV10", "program": "dft", "energy_above_hull_meV_per_atom": 0, "magnetic_order": "ferromagnetic", "kind_of_order_is_decided_in_this_method": false}, "notes_on_the_results": {"notes": ["Holes, whose edge lies at the zone-boundary point k = (0.5, 0, 0.5): 26.5 mₑ in the ab plane and 62 along c, with a harmonic mean of 32.7. Their density-of-states mass, that of one band with both spins which would hold as many carriers as all their valleys do, is 18.8 mₑ. At the edge's own wavevector, the next band of its spin lies 0.18 eV lower. Among the states within 0.1 eV of the edge, that vertical distance falls to about 0.08 eV. The other spin's edge lies about 2.20 eV lower.", "The gap of these bands, 0.99 eV, is well under HSE06's, 2.17, so their edges may be other states than the real ones, or have other shapes.", "The remaining notes are on the crystal's structure and ground state.", "The magnetic order is undecided, since the lowest states are too close to rank with confidence.", "A distortion to a lower symmetry strains the crystal by up to 0.2% and shifts atoms by up to 0.02 Å, which is averaged out in the structure that is given."]}, "run_times": {"this_property": ["r²SCAN+rVV10 single point with band energies, 5 runs (4 atoms, 375 k-points, spin-polarised): from 91 s to 4.8 min (both of those: bands at 320 k-points) on 16 vCPUs, summing to 12 min.", "BoltzTraP2, band interpolation and Boltzmann transport (4 atoms, 5 bands, 542 irreducible k-points): 14 s on 4 vCPUs (AMD EPYC).", "Together these used 3.3 vCPU-hours."]}}